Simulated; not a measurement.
{"formula": "FeTiO3", "space_group": "P1", "property": "electronic permittivity and Born charges", "method": {"name": "HSE06 perturbation theory, with the ions held, on the structure from r²SCAN+U (U = 2.5 eV on Fe and 1.4 eV on Ti), in its magnetic order", "program": "dft", "known_error": "In our tests of HSE06 on 15 magnetic insulators, beside four in which it gave no value or didn't finish, the electronic permittivity was typically 6% from the measured one, and no crystal's mean error was much over 10%, except in two compounds of Eu, whose values were 20 and 51% too high."}, "notes": ["The indices and the reflectance, at normal incidence, hold well below the gap and above the vibrations, and the polarisability is by Clausius and Mossotti's relation. A single permittivity is a mean over directions, and the single index and the reflectance follow from the mean electronic permittivity. The principal indices are listed lowest first, and the birefringence is their spread.", "Tensors have x along a and y in the plane of a and b, and a Born tensor is that of the atom at its site's listed position, with a row for each direction of the field. An element's sites are numbered in the structure's order.", "The structure's stability wasn't tested in HSE06.", "The remaining notes are on the crystal's structure and ground state.", "The crystal's structure is within 0.1 Å of space group P-1.", "In our tests on oxides, the gap in r²SCAN with a U missed measured ones by 0.5 eV on average, and was about as often too wide as too narrow.", "r²SCAN+U can choose the wrong magnetic order, or give one to a crystal that really has none.", "With a U, an order of the d orbitals can distort a crystal far more than it really does."], "values": {"electronic_permittivity": 5.27, "refractive_index": 2.3, "principal_refractive_indices": [2.183, 2.345, 2.355], "birefringence": 0.171, "reflectance_below_the_gap": 0.155, "electronic_polarisability_Å3_per_formula_unit": 7.45, "electronic_permittivity_tensor": [[5.53, 0.02, 0.01], [0.02, 5.51, 0.01], [0.01, 0.01, 4.77]], "born_charges_e": [{"site": "Fe1", "mean": 2.49, "tensor": [[2.26, 0.25, 0.1], [0.17, 2.58, 0.24], [0.12, 0.31, 2.64]]}, {"site": "Fe2", "mean": 2.49, "tensor": [[2.7, 0, -0.24], [-0.06, 2.11, -0.05], [-0.27, -0.06, 2.65]]}, {"site": "Ti1", "mean": 5.15, "tensor": [[5.78, 0.07, -0.17], [0.04, 5.8, 0.16], [-0.04, -0.04, 3.87]]}, {"site": "Ti2", "mean": 5.14, "tensor": [[5.77, 0.08, 0.07], [0.04, 5.8, -0.01], [0.01, 0.16, 3.86]]}, {"site": "O1", "mean": -2.6, "tensor": [[-2.87, 0.63, 0.04], [0.72, -2.67, -0.88], [0.02, -0.78, -2.26]]}, {"site": "O2", "mean": -2.58, "tensor": [[-3.03, 0.89, 0.1], [0.88, -2.54, -0.74], [0.06, -0.73, -2.16]]}, {"site": "O3", "mean": -2.51, "tensor": [[-3.41, -0.6, -0.62], [-0.64, -2.01, 0.29], [-0.61, 0.29, -2.12]]}, {"site": "O4", "mean": -2.54, "tensor": [[-2.04, -0.4, 0.75], [-0.29, -3.39, 0.32], [0.7, 0.33, -2.19]]}, {"site": "O5", "mean": -2.52, "tensor": [[-1.81, -0.33, 0.67], [-0.29, -3.64, 0.34], [0.57, 0.28, -2.12]]}, {"site": "O6", "mean": -2.52, "tensor": [[-3.36, -0.6, -0.7], [-0.58, -2.04, 0.33], [-0.58, 0.24, -2.17]]}]}, "measured": ["Measured on FeTiO3 (ilmenite, R-3): refractive index 2.7 (at 589 nm, in the basal plane)."], "structure": {"cell": {"a": 5.078, "b": 5.108, "c": 5.515, "alpha": 63.23, "beta": 89.99, "gamma": 60.24}, "sites": [["Fe", "1a", 0, 0, 0], ["Fe", "1a", 0.2948, 0.4211, 0.8707], ["Ti", "1a", 0.5012, 0.002, 0.497], ["Ti", "1a", 0.791, 0.4189, 0.3739], ["O", "1a", 0.0817, 0.2237, 0.1917], ["O", "1a", 0.2027, 0.1983, 0.6662], ["O", "1a", 0.426, 0.4856, 0.2057], ["O", "1a", 0.585, 0.5438, 0.6675], ["O", "1a", 0.6947, 0.8758, 0.2057], ["O", "1a", 0.8633, 0.9314, 0.6752]], "relaxed_in": "r²SCAN+U (U = 2.5 eV on Fe and 1.4 eV on Ti)", "starting_structure": "a measured one from the Crystallography Open Database"}, "ground_state": {"method": "r²SCAN+U", "program": "dft", "energy_above_hull_meV_per_atom": 0, "magnetic_order": "antiferromagnetic"}, "notes_on_the_results": {"notes": ["The remaining notes are on the crystal's structure and ground state.", "The crystal's relaxation began in space group R-3 with 10 atoms in the primitive cell, and didn't keep that symmetry."]}, "run_times": {"this_property": ["HSE06 single point (20 atoms, 24 k-points, spin-polarised): 15 min on 16 vCPUs (AMD EPYC).", "HSE06 DFPT permittivity and Born charges with their ground state (20 atoms, 24 k-points, spin-polarised): 52 min on 32 vCPUs (AMD EPYC).", "Together these used 32 vCPU-hours."]}}